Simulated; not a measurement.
{"film": "amorphous In–Ga oxide (In:Ga = 1:1)", "defect": "one added H", "method": "Plane-wave PAW DFT in VASP 6.6.1, with the potentials In_d, Ga_d_GW, Zn, O and H, at 450 eV, in a periodic amorphous cell of about 72 metal atoms, made self-consistent at the one k-point (¼, ¼, ¼). Each run begins with a rough one in PBEsol, which in a charged cell gives a BRMIX warning, as it starts from neutral atoms. Every run is a single point at a structure that r²SCAN relaxed in our DFT code, in a cell that a learned potential had quenched. A defect's structure is a minimum from a search about one site. It needn't be the lowest there, nor its charge the stable one. The cell has one defect for about 100 O, and a uniform background cancels any charge. Its O are matched to the perfect film's by the least movement, which also names any vacant site, and a distance from the defect is from the nearest of that site and its H. r²SCAN and LAK are meta-GGAs, and HSE06 is a screened hybrid. A hyperfine coupling, as ESR or ENDOR sees it, is between the cell's one unpaired electron and a nucleus, with the atoms at rest, scalar relativity and no spin–orbit coupling. It has an isotropic (Fermi contact) part and a dipolar one, and its principal values include both. The core's polarisation is included for O, and left out for the metals. The nuclear g-factors are 5.586 for ¹H, −0.758 for ¹⁷O, 1.231 for ¹¹⁵In, 1.344 for ⁶⁹Ga and 0.350 for ⁶⁷Zn, from PySCF's table. An atom's spin is that within its own sphere, so the atoms' spins add up to less than one, and H's small sphere holds only about 37% of a neutral H atom's. The spread is the share of the atoms over which the spin lies, by the participation ratio of their spins' sizes. The pattern's standard deviation is that in field of all the ESR lines together, resolved splittings included, from the couplings of all the cell's In, Ga and H, taken as those isotopes, over all directions, at a g of 2 and in a much greater field. It isn't one line's width, and where one nucleus gives most of it, ESR may see separate lines. In, Ga and Zn count as bonded to O within 2.65, 2.35 and 2.5 Å, and to H within 2.45, 2.2 and 2.25, and H to O within 1.3.", "film's_making": "The film is modelled by 8 cubic, periodic and stoichiometric cells of 180 atoms, with no surface and no hydrogen of their own. A learned potential cooled each from a melt, at 10 K/ps from 1,900 to 700 K, at no pressure. r²SCAN relaxed the cells to zero pressure, though a cube keeps a shear stress of about 1 GPa, and aged them: it put a vacancy (neutral, and +2) or a proton at each O, or a hydride beside each metal atom, relaxed, undid that and relaxed again, and kept any form that was over 0.04 eV lower with no O–O or metal–metal bond. A wider search can still find lower ones. A sputtered or ALD film isn't made so, and its structure may differ.", "known_errors": "Such a form is almost never the stable one, and many sites have none. Of about 2,100, 99% lay over the mean of the two neighbouring charges in HSE06, and a neutral H atom by 1.7 to 3.2 eV. In eight small radicals in r²SCAN, each element's largest principal values were on average within 3% of those of PySCF with all electrons. In another, whose spin lies in a p orbital of O, r²SCAN's isotropic part there was 50% too large, and HSE06's 4%. At a Zn with spin in its d shell, the core's term that is left out can exceed the isotropic coupling. In six defects' cells in r²SCAN, four k-points moved the largest isotropic coupling by at most 3%, though in three the gap closed, so a larger cell, which wasn't tried, might not hold the electron so. LAK's and HSE06's values are at r²SCAN's structure, and would differ at their own. No second code has repeated a film.", "lab_check": "Against the largest principal values at ten nuclei, of interstitial Zn in ZnSe, H in CaF₂, muonium in MgO and the radicals ZnH, GaO and InO, HSE06's median miss was 5%, with eight within 30%, which passes our bars of 15% and three quarters. r²SCAN's was 5%, and LAK's 6%. But the only Ga and In among them, in GaO and InO, were 46 and 68% too small in HSE06, 30 and 44% in r²SCAN, and 10 and 12% in LAK. We found no measured coupling of a vacancy, or in a film.", "series": "Hyperfine couplings: added H atoms in amorphous In–Ga oxide (In:Ga = 1:1)", "cell": {"name": "cell 4, site 163", "atoms_with_no_defect": "In36 Ga36 O108", "side_Å": 13.31, "film's_density_g/cm³": 6.02}, "charge": "0", "hydrogen_is": "a hydroxyl", "atoms_within_4_Å_of_the_defect_or_described_below,_by_their_numbers_in_this_cell,_xyz_in_Å": "H 180: 0.00 0.00 0.00; O 82: -0.10 -0.92 0.28; O 123: -1.72 0.60 -1.17; Ga 38: -1.60 -1.27 -1.25; Ga 43: 1.21 -2.14 -0.92; In 27: -0.69 -0.60 2.49; O 134: 0.94 0.86 -2.41; O 178: 2.60 -0.84 -0.68; In 23: 0.95 1.96 1.81; Ga 36: 2.37 0.93 -1.28; O 102: -0.11 -1.83 -2.22; Ga 58: -0.70 1.64 -2.30; O 173: -2.52 0.08 1.75; O 113: 2.28 2.12 0.12; In 4: -3.18 1.26 0.19; O 162: 0.67 -3.40 0.48; O 93: -2.49 -2.47 -0.09; O 149: 1.09 -1.52 2.97; O 163: -2.09 3.00 0.27; O 161: -1.84 -2.40 2.46; Ga 62: 1.69 -2.93 1.95; Ga 53: -3.33 -1.54 1.38; In 33: 4.05 2.68 1.26; Ga 55: 0.34 5.39 1.84; O 99: -0.11 3.64 2.20", "electrons": "one more than O²⁻, OH⁻, H⁻ and H₂ need", "energy_over_the_mean_of_the_two_neighbouring_charges'_forms_(at_−1,_the_one_that_was_searched_as_H⁻_on_metal)_in_HSE06_in_dft,_which_is_positive_if_this_form_is_never_the_stable_one_eV": 0.3, "spin's_spread": {"r²SCAN": 0.03, "LAK": 0.029, "HSE06": 0.026}, "atom_with_the_most_spin_in_its_sphere": {"r²SCAN": "In 23", "LAK": "In 23", "HSE06": "In 23"}, "nuclei,_which_are_any_H_and_the_atoms_with_the_most_spin_or_contact_density": [{"nucleus": "¹H of atom 180", "neighbours_(and_how_many_O_each_metal_has)": "nearest O at 0.968 and 2.16 Å; its O has Ga at 2.15 Å (5 O), Ga at 2.17 Å (5 O), In at 2.31 Å (5 O)", "spin_in_s,_p_and_d": {"r²SCAN": "-0.001 0.002 0.000", "LAK": "-0.002 0.003 0.000", "HSE06": "-0.001 0.002 0.000"}, "isotropic_coupling_MHz": {"r²SCAN": -6.0, "LAK": -6.9, "HSE06": -6.3}, "principal_values_MHz": {"r²SCAN": [1.2, -4.1, -15.1], "LAK": [1.3, -5.4, -16.6], "HSE06": [0.7, -4.1, -15.5]}}, {"nucleus": "¹¹⁵In of atom 23", "neighbours": "O at 2.02, 2.07 and 2.16 Å; nearest metal In at 3.12 Å", "from_the_defect_Å": 2.83, "in_the_perfect_film": "O at 2.00, 2.02, 2.10 and 2.14 Å; nearest metal In at 3.19 Å", "moved_from_there_Å": 0.21, "spin_in_s,_p_and_d": {"r²SCAN": "0.149 0.113 0.001", "LAK": "0.159 0.120 -0.004", "HSE06": "0.172 0.113 0.004"}, "isotropic_coupling_MHz": {"r²SCAN": 4672, "LAK": 4836, "HSE06": 4841}, "principal_values_MHz": {"r²SCAN": [4556, 4562, 4897], "LAK": [4714, 4719, 5074], "HSE06": [4721, 4724, 5079]}}, {"nucleus": "¹⁷O of atom 113", "neighbours_(and_how_many_O_each_metal_has)": "Ga at 1.84 Å (4 O), In at 2.16 Å (3 O), In at 2.17 Å (5 O)", "from_the_defect_Å": 3.11, "in_the_perfect_film": "Ga at 1.83 Å (4 O), In at 2.14 Å (4 O), In at 2.15 Å (5 O)", "moved_from_there_Å": 0.2, "spin_in_s,_p_and_d": {"r²SCAN": "0.005 0.059 0.000", "LAK": "0.005 0.063 0.000", "HSE06": "0.006 0.058 0.000"}, "isotropic_coupling_MHz": {"r²SCAN": -46.7, "LAK": -48.9, "HSE06": -45.8}, "principal_values_MHz": {"r²SCAN": [-34.8, -35.1, -70.2], "LAK": [-37.4, -37.6, -71.7], "HSE06": [-33.8, -34.3, -69.2]}}, {"nucleus": "¹⁷O of atom 99", "neighbours_(and_how_many_O_each_metal_has)": "Ga at 1.84 Å (4 O), In at 2.02 Å (3 O), In at 2.25 Å (5 O)", "from_the_defect_Å": 4.25, "in_the_perfect_film": "Ga at 1.84 Å (4 O), In at 2.02 Å (4 O), In at 2.25 Å (5 O)", "moved_from_there_Å": 0.07, "spin_in_s,_p_and_d": {"r²SCAN": "0.005 0.051 0.000", "LAK": "0.005 0.052 0.000", "HSE06": "0.005 0.049 0.000"}, "isotropic_coupling_MHz": {"r²SCAN": -42.1, "LAK": -43.1, "HSE06": -42.7}, "principal_values_MHz": {"r²SCAN": [-31.8, -32.3, -62.2], "LAK": [-33.4, -33.8, -62.0], "HSE06": [-32.5, -33.1, -62.5]}}, {"nucleus": "¹¹⁵In of atom 27", "neighbours": "O at 2.07, 2.08, 2.13, 2.17 and 2.31 Å; nearest metal Ga at 3.01 Å", "from_the_defect_Å": 2.65, "in_the_perfect_film": "O at 2.04, 2.10, 2.12, 2.15 and 2.16 Å; nearest metal Ga at 3.03 Å", "moved_from_there_Å": 0.07, "spin_in_s,_p_and_d": {"r²SCAN": "0.013 0.015 0.011", "LAK": "0.011 0.015 0.010", "HSE06": "0.016 0.017 0.011"}, "isotropic_coupling_MHz": {"r²SCAN": 384, "LAK": 315, "HSE06": 417}, "principal_values_MHz": {"r²SCAN": [358, 363, 432], "LAK": [287, 292, 366], "HSE06": [389, 393, 471]}}, {"nucleus": "⁶⁹Ga of atom 55", "neighbours": "O at 1.83, 1.84, 1.86 and 1.88 Å; nearest metal In at 2.99 Å", "from_the_defect_Å": 5.71, "in_the_perfect_film": "O at 1.83, 1.84, 1.86 and 1.88 Å; nearest metal In at 2.98 Å", "moved_from_there_Å": 0.03, "spin_in_s,_p_and_d": {"r²SCAN": "0.003 0.003 0.001", "LAK": "0.002 0.003 0.001", "HSE06": "0.002 0.003 0.001"}, "isotropic_coupling_MHz": {"r²SCAN": 50.1, "LAK": 45.2, "HSE06": 43.1}, "principal_values_MHz": {"r²SCAN": [47.6, 47.7, 55.0], "LAK": [42.6, 42.9, 50.3], "HSE06": [40.6, 40.7, 47.9]}}, {"nucleus": "¹¹⁵In of atom 33", "neighbours": "O at 2.10, 2.15, 2.16, 2.17 and 2.23 Å; nearest metal In at 3.23 Å", "from_the_defect_Å": 5.01, "in_the_perfect_film": "O at 2.10, 2.15, 2.15, 2.16 and 2.24 Å; nearest metal In at 3.19 Å", "moved_from_there_Å": 0.04, "spin_in_s,_p_and_d": {"r²SCAN": "0.002 -0.001 0.001", "LAK": "0.002 -0.001 0.001", "HSE06": "0.002 -0.001 0.001"}, "isotropic_coupling_MHz": {"r²SCAN": 75.6, "LAK": 57.5, "HSE06": 64.2}, "principal_values_MHz": {"r²SCAN": [74.8, 75.3, 76.7], "LAK": [56.7, 57.0, 58.9], "HSE06": [63.4, 63.9, 65.4]}}], "ESR_pattern's_standard_deviation_mT": {"whole": {"r²SCAN": 481.3, "LAK": 497.6, "HSE06": 499.0}, "without_the_nucleus_that_adds_most": {"r²SCAN": 40.7, "LAK": 33.3, "HSE06": 43.7}}, "run_times": ["r²SCAN single point with spin, and hyperfine couplings, in VASP (181 atoms): 2,539 s on 16 vCPUs (AMD EPYC).", "LAK single point with spin, and hyperfine couplings, in VASP (181 atoms): 2,413 s on 16 vCPUs (AMD EPYC).", "HSE06 single point with spin, and hyperfine couplings, in VASP (181 atoms): 4,106 s on 32 vCPUs (AMD EPYC)."]}